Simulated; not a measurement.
{"formula": "KBa2P5O15", "space_group": "Pc", "property": "effective masses", "method": {"name": "r²SCAN without spin–orbit coupling or phonons, as the bare bands' conductivity masses, averaged over each edge's carriers at 300 K", "program": "The DFT code and BoltzTraP2 26.3.1", "known_error": "We have no test on bands as narrow as its holes', whose masses depend strongly on the functional, and whose real carriers often hop as small polarons, while in our tests the electrons' masses of 12 semiconductors were 8% off HSE06's."}, "notes": ["A carrier's mass is the harmonic mean over directions.", "The distance to the next band is the least at one k-point, among the states within 0.1 eV of the edge.", "A density-of-states mass gives the effective density of states at 300 K, and can lie under the conductivity mass where a band isn't parabolic.", "Values are capped at 50 mₑ. A heavier mass is only rough, and the interpolation's noise can make it far too light.", "Coordinates of k are in the reciprocal axes of the conventional cell.", "The remaining notes are on the crystal's structure and ground state.", "The gap in r²SCAN is typically 20 to 30% too narrow, by our tests."], "structure": {"cell": {"a": 8.651, "b": 7.33, "c": 13.798, "beta": 128.36}, "sites": [["K", "2a", 0, 0.1435, 0.0025], ["Ba", "2a", 0.1784, 0.336, 0.3782], ["Ba", "2a", 0.5906, 0.3711, 0.2899], ["P", "2a", 0.091, 0.3999, 0.6072], ["P", "2a", 0.3821, 0.1611, 0.9825], ["P", "2a", 0.4149, 0.8465, 0.2823], ["P", "2a", 0.7582, 0.3464, 0.6189], ["P", "2a", 0.8024, 0.0477, 0.1854], ["O", "2a", 0.1966, 0.4483, 0.1984], ["O", "2a", 0.2381, 0.2337, 0.6443], ["O", "2a", 0.2753, 0.0048, 0.4737], ["O", "2a", 0.3237, 0.2132, 0.8508], ["O", "2a", 0.3558, 0.3296, 0.0324], ["O", "2a", 0.4159, 0.0475, 0.2714], ["O", "2a", 0.5743, 0.3544, 0.4882], ["O", "2a", 0.5945, 0.2641, 0.8328], ["O", "2a", 0.6101, 0.1166, 0.0546], ["O", "2a", 0.7609, 0.166, 0.6845], ["O", "2a", 0.8145, 0.1231, 0.2905], ["O", "2a", 0.8112, 0.5, 0.7049], ["O", "2a", 0.9367, 0.3012, 0.6159], ["O", "2a", 0.9699, 0.0834, 0.1843], ["O", "2a", 0.9908, 0.4439, 0.4748]], "relaxed_in": "r²SCAN", "starting_structure": "a measured one from the Crystallography Open Database"}, "values": {"electron_mass_mₑ": 0.54, "electron_masses_by_direction_mₑ": {"at 11° from the normal to the ab plane": 0.51, "along b": 0.55, "at 11° from a": 0.57}, "electron_density_of_states_mass_mₑ": 0.53, "effective_density_of_conduction_states_at_300_K_per_cm3": 9.8e+18, "conduction_bottom_at": "Γ", "distance_to_the_next_conduction_band_eV": 0.92, "hole_mass_mₑ": 31, "hole_masses_by_direction_mₑ": {"along c": 21, "along b": 23, "normal to the bc plane": "over 50"}, "hole_density_of_states_mass_mₑ": 13, "effective_density_of_valence_states_at_300_K_per_cm3": 1.1e+21, "valence_top_at": "zone-boundary point k = (0.5, 0.5, 0)", "distance_to_the_next_valence_band_eV": 0.0}, "ground_state": {"method": "r²SCAN", "program": "dft", "energy_above_hull_meV_per_atom": 6, "magnetic_order": "none"}, "notes_on_the_results": {"notes": ["Holes, whose edge lies at the zone-boundary point k = (0.5, 0.5, 0): 21.2 mₑ along c, 23.2 along b and 140 normal to the bc plane, with a harmonic mean of 30.8. Their density-of-states mass, with all bands and valleys, is 12.5 mₑ. At the edge's own wavevector, the next band lies 0.07 eV lower. Among the states within 0.1 eV of the edge, that vertical distance falls to zero.", "The interpolation failed our checks on a uniform k-mesh of 72 points, so these masses are from one of 200, with any finer points near the band edges."]}, "run_times": {"this_property": ["r²SCAN single point with band energies, 11 runs (46 atoms, 18 k-points): from 19 s (bands at 5 k-points) to 5.1 min (bands at 320 k-points) on 16 vCPUs (AMD EPYC), summing to 32 min.", "BoltzTraP2, band interpolation and Boltzmann transport (46 atoms, 11 bands, 276 irreducible k-points): 3 s on 4 vCPUs (Intel Xeon).", "BoltzTraP2, band interpolation and Boltzmann transport (46 atoms, 11 bands, 789 irreducible k-points): 32 s on 32 vCPUs (AMD EPYC).", "Together these used 8.8 vCPU-hours."]}}